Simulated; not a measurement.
{"formula": "NaCdPuCl6", "space_group": "P-31c", "property": "relaxed structure and formation energy", "method": {"name": "r²SCAN+rVV10", "program": "dft", "known_error": "On compounds of Pa to Cm in our tests, with or without rVV10, it missed over 50 measured formation enthalpies by 0.07 to 0.08 eV per atom and 147 volumes by 2.2% on average."}, "notes": ["A learned potential took the relaxation's first steps, and DFT finished it. No distortion of lower symmetry was looked for, except any that an order of spins or orbitals brings, so the crystal may be unstable against one.", "The values with spin–orbit coupling rest on a further run, with no atom moved and the spins started along c. All the others leave it out. With Pa to Cm we haven't tested the coupling's effect on the formation energy against measurement, and it can differ much between functionals and between programs.", "The hull is built from a list of measured and predicted phases of these elements, in the same method. Most of those were relaxed by a learned potential and then loosely by DFT, which in a few left the potential's cell as it was.", "In our tests the cohesive energies of Th to Cm missed by up to 1 eV per atom.", "The density takes Pu's mass number as 244.", "The formation energy is relative to bcc Na, hcp Cd, distorted δ-Pu (not its usual form, antiferromagnetic in r²SCAN+rVV10, unlike the real metal) and Cl₂ molecules.", "Our list of phases has no other structure of this formula, so none was compared.", "A partly filled 5f shell has several states in r²SCAN, and a calculation can end in one that is up to 0.1 eV per atom above the lowest, with another gap and another ranking of the magnetic orders.", "The moments on plutonium are the spins alone, without the orbital moment, which opposes the spin and is usually as large or larger. The real moments on plutonium, and their order, may be quite different, or they may vanish. With five 5f electrons plutonium's real moment is about 1 μB at most, and with six it is zero, so a larger spin here doesn't mean a larger real moment.", "Plutonium has no stable isotope, so this crystal is radioactive.", "With spin–orbit coupling a gap in r²SCAN+rVV10 is usually too narrow, so it needn't be nearer the real one than the gap without.", "r²SCAN+rVV10 can choose the wrong magnetic order, or give one to a crystal that really has none."], "caution": "Some of these results are doubtful; see the notes after them.", "values": {"formation_energy_eV_per_atom": -2.029, "energy_above_hull_meV_per_atom": 43, "cohesive_energy_eV_per_atom": 3.59, "band_gap_eV": 1.14, "gap_is_direct": true, "least_direct_gap_eV": 1.14, "density_g_per_cm3": 4.07, "volume_Å3_per_atom": 26.87, "magnetic_order": "ferromagnetic", "kind_of_order_is_decided_in_this_method": false, "net_moment_μB_per_formula_unit": 5.0, "formation_energy_with_spin_orbit_eV_per_atom": -2.016, "band_gap_with_spin_orbit_eV": 1.0, "dimensions_of_bonding": 3, "is_polar": false, "nearest_neighbours_Å": {"Cd–Cl": 2.63, "Pu–Cl": 2.73, "Na–Cl": 2.8}, "neighbours": {"Na": "6 Cl at 2.80 Å [NaCl₆ octahedron, angles 87 to 93°]", "Cd": "6 Cl at 2.63 Å [CdCl₆ octahedron]", "Pu": "6 Cl at 2.73 Å [PuCl₆ octahedron, angles 84 to 93°]", "Cl": "1 Cd at 2.63 Å, 1 Pu at 2.73 Å and 1 Na at 2.80 Å"}, "shortest_distances_of_other_pairs_Å": {"Cd–Pu": 3.93}, "lowest_mixture_of_other_formulas": [{"formula": "PuCl3", "space_group": "P6_3/m", "share_of_atoms": 0.444, "formation_energy_eV_per_atom": -2.514, "structure_is_from": "the Materials Project"}, {"formula": "CdCl2", "space_group": "R-3m", "share_of_atoms": 0.278, "formation_energy_eV_per_atom": -1.429, "structure_is_from": "the Materials Project"}, {"formula": "Na6CdCl8", "space_group": "Fm-3m", "share_of_atoms": 0.278, "formation_energy_eV_per_atom": -2.006, "structure_is_from": "the Materials Project"}], "energy_above_that_mixture_meV_per_atom": 43}, "structure": {"cell": {"a": 6.813, "c": 12.033}, "sites": [["Na", "2b", 0, 0, 0], ["Cd", "2c", "1/3", "2/3", 0.25], ["Pu", "2d", "2/3", "1/3", 0.25], ["Cl", "12i", 0.0111, 0.3512, 0.1265]], "relaxed_in": "r²SCAN+rVV10", "before_relaxation": {"source": "a calculated one from the Alexandria database", "space_group": "P-31c", "cell": {"a": 6.935, "c": 12.495}, "sites": [["Na", "2b", 0, 0, 0], ["Cd", "2c", "1/3", "2/3", 0.25], ["Pu", "2d", "2/3", "1/3", 0.25], ["Cl", "12i", 0.0072, 0.3532, 0.1309]]}}, "notes_on_the_results": {"notes": ["The lowest orders that were compared lie within 1 meV per magnetic atom of each other, so in this method the crystal would order only below about 10 K, if at all, unless other pairs of spins couple more strongly.", "Through its 6 Cl, Na shares corners with 6 Cd and 6 Pu. Through its 6 Cl, Cd shares edges with 3 Pu, and corners with 6 Na. Through its 6 Cl, Pu shares edges with 3 Cd, and corners with 6 Na.", "The magnetic order is undecided, since the lowest states are too close to rank with confidence.", "A distortion to a lower symmetry strains the crystal by up to 0.6% and shifts atoms by up to 0.01 Å, which is averaged out in the structure that is given. Before that averaging, Pu has 6 Cl (4 at 2.72 and 2 at 2.74 Å).", "The band gap is direct, at L. Both edges of the gap belong to the majority spin. The conduction bands are as low at M, to within 0.01 eV. r²SCAN puts the filled 5f levels of plutonium too high and the empty ones too low, so the real gap may be much wider than r²SCAN's, as it was by 1.5 to 2 eV in our tests of three dioxides."]}, "run_times": {"relaxation_and_ground_state": ["The learned potential PET-OMat, first guess at the structure, which DFT may not use (18 atoms): 14 s on 4 vCPUs (Intel Xeon).", "r²SCAN+rVV10 single point (18 atoms, 32 k-points, spin-polarised): 3.2 min on 4 vCPUs (Intel Xeon).", "r²SCAN+rVV10 single point, 23 runs (spin-polarised): from 36 s (18 atoms, 96 k-points, light settings) to 7.3 min (36 atoms, 54 k-points) on 16 vCPUs (Intel Xeon), summing to 43 min.", "r²SCAN+rVV10 relaxation, 3 runs (spin-polarised): from 3.5 min (18 atoms, 75 k-points, 6 steps) to 8.3 min (36 atoms, 12 k-points, 6 steps) on 16 vCPUs (Intel Xeon), summing to 17 min.", "r²SCAN+rVV10 single point with band energies, 3 runs (18 atoms, spin-polarised): from 42 s (18 k-points, bands at 16 k-points) to 1.7 min (75 k-points, bands at 57 k-points) on 16 vCPUs (Intel Xeon), summing to 4.1 min.", "r²SCAN+rVV10+SOC single point with band energies, 2 runs (18 atoms, 18 k-points): 4.3 min (bands at 16 k-points) and 19 min (with a search for the band edges over many further k-points) on 16 vCPUs (Intel Xeon).", "Together these used 24 vCPU-hours."]}}